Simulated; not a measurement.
{"formula": "Ca3Ga2Sn2SiO12", "space_group": "I4_1/acd", "property": "refractive index and optical absorption", "method": {"name": "r²SCAN by independent particles, moved to HSE06's gap, without excitons, local fields, phonons or spin–orbit coupling", "program": "dft", "known_error": "In our tests on 54 crystals with direct gaps over 1.2 eV, it missed the refractive index measured below the gap by 3% on average, while Abbe numbers were about a quarter too high, and absorption near the edge was often only half the measured."}, "notes": ["The remaining notes are on the crystal's structure and ground state.", "The gap in r²SCAN is typically 20 to 30% too narrow, by our tests."], "structure": {"origin_choice": 2, "cell": {"a": 12.539, "c": 12.344}, "sites": [["Ca", "8b", 0, 0.25, 0.125], ["Ca", "16e", 0.1243, 0, 0.25], ["Ga", "16e", 0.374, 0, 0.25], ["Sn", "16c", 0, 0, 0], ["Si", "8a", 0, 0.25, 0.375], ["O", "32g", 0.0293, 0.0565, 0.6518], ["O", "32g", 0.0459, 0.1575, 0.9569], ["O", "32g", 0.1513, 0.0268, 0.4484]], "relaxed_in": "r²SCAN", "starting_structure": "a calculated one from the Materials Project"}, "values": {"refractive_index_at_long_wavelengths": 1.81, "electronic_permittivity": 3.26, "refractive_index_at_589_nm": 1.83, "birefringence_at_long_wavelengths": 0.001, "birefringence_at_589_nm": 0.001, "abbe_number": 48, "onset_of_direct_absorption_at_1_per_μm_eV": 5.13, "onset_above_band_gap_eV": 0.27, "onset_of_direct_absorption_at_10_per_μm_eV": 5.85, "direct_absorption_at_589_nm_per_μm": 0, "efficiency_of_an_ideal_solar_cell_0.5_μm_thick_by_direct_absorption_percent": 0.0}, "ground_state": {"method": "r²SCAN", "program": "dft", "energy_above_hull_meV_per_atom": 0, "magnetic_order": "none"}, "notes_on_the_results": {"notes": ["Every transition is moved up by 1.03 eV, which makes the least direct gap 4.85 eV, as in HSE06. That is also its band gap.", "The transition across r²SCAN's least direct gap, at Γ, is forbidden or nearly so: its Kane energy 2|p|²/m is under 0.01 eV. The first transition at that point whose mean Kane energy is 1 eV or more lies 0.25 eV higher.", "The polarisations' onsets lie close together: their spread, from where one reaches 1 per μm to where all do, is 0.05 eV.", "Up to 12 eV, the mean ε₂, smoothed by 0.1 eV, has a peak of 4.4 at 10.7 eV.", "The onsets share the error of HSE06's gap. In our tests on crystals other than halides to which it gave 4 to 6 eV, HSE06 missed 14 measured band gaps by 0.4 eV on average, nearly always too narrow, and 28 edges of absorption by as much, either way."]}, "run_times": {"this_property": ["HSE06 single point with band energies (80 atoms, 2×2×2 k-mesh, bands at 1 k-point): 60 s on 32 vCPUs (Intel Xeon).", "r²SCAN single point with independent-particle optics (80 atoms, 3×3×3 k-mesh, 597 bands, k·p interpolation between the k-points): 3.3 min on 16 vCPUs (Intel Xeon).", "r²SCAN single point with independent-particle optics (80 atoms, 3×3×3 k-mesh, 1 k-point for the optics, 189 empty bands): 63 s on 16 vCPUs (Intel Xeon).", "Together these used 1.7 vCPU-hours."]}}